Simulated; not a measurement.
{"formula": "ScRuPdSn", "space_group": "F-43m", "property": "plasma frequency and Fermi velocity", "method": {"name": "r²SCAN", "program": "The DFT code and BoltzTraP2 26.3.1", "known_error": "In our tests on 28 metals, its plasma frequencies missed the measured ones by 13% in the median and were mostly too high, most of all in the magnets Fe and FeSn, at 1.7 and 2.6 times the measured."}, "notes": ["BoltzTraP2 interpolated the bands from 256 irreducible k-points. The sums over the Fermi surface are at 300 K, without spin–orbit coupling. The plasma frequency is Drude's, unscreened. All electrons are taken to have one mean free path λ, which isn't calculated. Correlations that make electrons heavier are left out.", "These are the figures of the magnetic order that is given, and can change much with that order."], "caution": "The crystal's structure or ground state is in some doubt; see the notes after the results.", "structure": {"cell": {"a": 6.451}, "sites": [["Sc", "4a", 0, 0, 0], ["Ru", "4c", 0.25, 0.25, 0.25], ["Pd", "4d", 0.75, 0.75, 0.75], ["Sn", "4b", 0.5, 0.5, 0.5]], "relaxed_in": "r²SCAN", "starting_structure": "a calculated one from the Open Quantum Materials Database"}, "values": {"plasma_frequency_eV": 4.58, "rms_fermi_velocity_1e5_m_per_s": 4.24, "resistivity_times_mean_free_path_1e-16_ohm_m2": 10.5, "spin_polarisation_of_current_percent": 10}, "ground_state": {"method": "r²SCAN", "program": "dft", "energy_above_hull_meV_per_atom": 57, "magnetic_order": "ferromagnetic", "kind_of_order_is_decided_in_this_method": false}, "notes_on_the_results": {"notes": ["The mean plasma frequency is 3.40 eV for the majority spin and 3.07 eV for the minority spin, which add in squares. In these sums the two spins have 0.34 and 0.41 states per eV and atom, with root-mean-square velocities of 4.66 and 3.86 × 10⁵ m/s. With one relaxation time, the current's spin polarisation is 10%, in favour of the majority spin.", "The remaining notes are on the crystal's structure and ground state.", "The magnetic order is undecided, since the lowest states are too close to rank with confidence. DFT often gives a metal weak moments that the real one lacks, so this one's may not be real."]}, "run_times": {"this_property": ["r²SCAN single point with band energies, 3 runs (4 atoms, 15×15×15 k-mesh, spin-polarised): from 28 s (bands at 47 k-points) to 34 s (bands at 256 k-points) on 4 vCPUs (AMD EPYC), summing to 94 s.", "r²SCAN single point with band energies, 2 runs (4 atoms, 15×15×15 k-mesh, bands at 320 k-points, spin-polarised): 17 to 19 s each on 16 vCPUs (AMD EPYC).", "BoltzTraP2, band interpolation and Boltzmann transport, 3 runs (4 atoms, 6 bands): from 8 s (256 irreducible k-points) to 9 s (120 irreducible k-points) on 4 vCPUs (AMD EPYC), summing to 26 s.", "Together these used 18 vCPU-minutes."]}}